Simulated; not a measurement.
{"formula": "Pd7Ag4Au", "space_group": "P-1", "property": "Mössbauer parameters", "of": {"nucleus": "197Au"}, "method": {"name": "r²SCAN", "program": "dft", "known_error": "Those of linear gold(I) were 11 to 38% too small, and those of square-planar gold(III) up to 1.9 mm/s off, most of all where the measured one is near zero."}, "notes": ["Spin–orbit coupling is left out, which can move the gradients at and beside Au. In our tests it moved some heavy elements' by next to nothing, and Bi's in Bi₂Se₃ by over half."], "values": {"sites": {"Au": {"isomer_shift_mm_per_s": null, "quadrupole_splitting_mm_per_s": 0.39, "Vzz_1e21_V_per_m2": 3.54, "asymmetry": 0.43, "Vzz_axis": "towards a neighbouring Ag"}}}, "structure": {"cell": {"a": 4.88, "b": 5.616, "c": 7.136, "alpha": 90.1, "beta": 103.1, "gamma": 90.06}, "sites": [["Pd", "1a", 0, 0, 0], ["Pd", "2i", 0.2177, 0.5001, 0.6666], ["Pd", "2i", 0.2785, 0.2545, 0.3324], ["Pd", "2i", 0.4982, 0.25, 0.0028], ["Ag", "2i", 0.2223, 0.9992, 0.6691], ["Ag", "2i", 0.2832, 0.7506, 0.3346], ["Au", "1c", 0, 0.5, 0]], "relaxed_in": "r²SCAN", "starting_structure": "a calculated one from the Alexandria database"}, "ground_state": {"method": "r²SCAN", "program": "dft", "energy_above_hull_meV_per_atom": 16, "magnetic_order": "none"}, "notes_on_the_results": {"notes": ["The parameters are for atoms at rest. Velocities are for the γ ray of 77.3 keV. The splitting has the sign of eQVzz, for the ground level's tabulated quadrupole moment Q of +547 mb (Stone, IAEA, INDC(NDS)-0833, 2021).", "At Au the isomer shift comes out as +1.14 mm/s.", "At Au, a coarser mesh of k-points changes the quadrupole splitting by 0.04 mm/s.", "By Löwdin's projections in the DFT code, Au's d orbitals hold 9.73 electrons, and dxy + dx²−y² − (dxz + dyz)/2 − dz² is −0.01, with z along the axis of Vzz. These counts move charge from anions to cations, so they compare only between sites with like neighbours, and to about 0.03 electron. A positive imbalance makes Vzz more positive, but uneven p orbitals, which aren't counted, often outweigh it.", "The isomer shift is against a source in Pt, from the density at the nucleus by a straight line that is fitted to the measured shifts of 12 sites. It misses those by nearly a fifth of their range, so the shift isn't given as a value."]}, "run_times": {"this_property": ["r²SCAN single point with electric field gradients (12 atoms, 980 k-points): 1.7 min on 16 vCPUs (Intel Xeon).", "r²SCAN single point with electric field gradients on a coarser k-mesh as a check (12 atoms, 480 k-points): 41 s on 16 vCPUs (Intel Xeon).", "r²SCAN single point (12 atoms, 480 k-points): 58 s on 16 vCPUs (Intel Xeon).", "Together these used 53 vCPU-minutes."]}}